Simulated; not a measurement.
{"formula": "CaVO3", "space_group": "P-1", "property": "effective masses", "method": {"name": "r²SCAN+U without spin–orbit coupling or phonons, as the bare bands' conductivity masses, averaged over each edge's carriers at 300 K", "program": "Our DFT code and BoltzTraP2 26.3.1"}, "notes": ["A carrier's mass is the harmonic mean over directions.", "The distance to the next band is the least at one k-point, among the states within 0.1 eV of the edge.", "A density-of-states mass is that of one band with both spins which would hold as many carriers.", "The moments are held in their order, which a real crystal may have lost at 300 K. Another order, even of nearly the same energy, can halve or double a heavy mass.", "These masses can depend strongly on the U, and with the same U two codes differed by a quarter in one of our tests. Real carriers in such a crystal may hop as small polarons, which are left out.", "Coordinates of k are in the reciprocal axes of the conventional cell.", "The remaining notes are on the crystal's structure and ground state.", "r²SCAN+U can choose the wrong magnetic order, or give one to a crystal that really has none.", "A U can give moments to a compound with one d electron that really has none, as it does the metal SrVO₃, and VO₂, whose ions really pair."], "caution": "Some of these results are doubtful; see the notes after them.", "structure": {"cell": {"a": 5.181, "b": 5.254, "c": 5.745, "alpha": 62.97, "beta": 65.97, "gamma": 61.8}, "sites": [["Ca", "2i", 0.1436, 0.1322, 0.0939], ["V", "2i", 0.3544, 0.3322, 0.4599], ["O", "2i", 0.0826, 0.4678, 0.2763], ["O", "2i", 0.3088, 0.9367, 0.7155], ["O", "2i", 0.4925, 0.6859, 0.274]], "relaxed_in": "r²SCAN+U (U = 1 eV on V)", "starting_structure": "a calculated one from the Alexandria database"}, "values": {"electron_mass_mₑ": 5.5, "electron_masses_by_direction_mₑ": {"at 19° from the normal to the ac plane": 3.4, "at 12° from [101]": 6.0, "at 20° from [10−1]": 12}, "electron_density_of_states_mass_mₑ": 4.7, "effective_density_of_conduction_states_at_300_K_per_cm3": 2.6e+20, "conduction_bottom_at": "near k = (0.37, 0.38, −0.1)", "distance_to_the_next_conduction_band_of_its_spin_eV": 0.1, "distance_to_the_conduction_bottom_of_the_other_spin_eV": 0.75, "hole_mass_mₑ": 6.1, "hole_masses_by_direction_mₑ": {"at 26° from [11−1]": 3.7, "at 9° from the normal to the ac plane": 6.4, "at 14° from c": 14}, "hole_density_of_states_mass_mₑ": 5.6, "effective_density_of_valence_states_at_300_K_per_cm3": 3.3e+20, "valence_top_at": "near k = (0.55, 0.37, 0.2)", "distance_to_the_next_valence_band_of_its_spin_eV": 0.03, "distance_to_the_valence_top_of_the_other_spin_eV": 1.75}, "ground_state": {"method": "r²SCAN+U", "program": "our DFT code", "energy_above_hull_meV_per_atom": 65, "magnetic_order": "ferromagnetic", "kind_of_order_is_decided_in_this_method": false}, "repeats": [{"of": "a calculation of effective masses", "report": ["Carrier masses, on the structure that our DFT code relaxed, by BoltzTraP2 on VASP's bands in r²SCAN+U without spin–orbit coupling, whose gap is 1.30 eV. They are averaged over the carriers in all of a band edge's valleys at 300 K, with one relaxation time. Below, k is in the reciprocal axes of the conventional cell.", "Electrons, whose edge lies at a point near k = (0.38, 0.38, −0.1): 3.38 mₑ at 17° from [1−10], 6.04 at 13° from [101] and 11.7 at 20° from [10−1], with a harmonic mean of 5.48. Their density-of-states mass, that of one band with both spins which would hold as many carriers as all their valleys do, is 4.69 mₑ. At the edge's own wavevector, the next band of its spin lies 0.23 eV higher. Among the states within 0.1 eV of the edge, that vertical distance falls to about 0.11 eV. The other spin's edge lies about 0.72 eV higher.", "Holes, whose edge lies at a point near k = (0.56, 0.37, 0.2): 4.14 mₑ at 25° from [10−1], 7.29 at 10° from the normal to the ac plane and 16.5 at 16° from c, with a harmonic mean of 6.83. Their density-of-states mass, that of one band with both spins which would hold as many carriers as all their valleys do, is 6.10 mₑ. At the edge's own wavevector, the next band of its spin lies 0.23 eV lower. Among the states within 0.1 eV of the edge, that vertical distance falls to about 0.02 eV. The other spin's edge lies about 1.80 eV lower.", "Each run chooses its own uniform k-mesh, which here has 448 points, so part of any difference from another run may be the mesh's.", "These masses can depend strongly on the U, and with the same U two codes differed by a quarter in one of our tests. Real carriers in such a crystal may hop as small polarons, which are left out.", "VASP can't search for the lowest filling of the d orbitals, so it was started from the one that our DFT code found, and kept that."], "run_times": {"this_calculation": ["Our DFT code, r²SCAN+U single point, 4 runs (10 atoms, spin-polarised): from 9 s (48 k-points, light settings) to 18 s (100 k-points) on 4 vCPUs (AMD EPYC), summing to 56 s.", "Our DFT code, r²SCAN+U single point (10 atoms, 7×7×7 k-mesh, spin-polarised): 16 s on 16 vCPUs (AMD EPYC).", "Our DFT code, r²SCAN+U search for the lowest filling of the orbitals, 2 runs (10 atoms, 3×3×3 k-mesh, spin-polarised, light settings): 8 to 17 s each on 4 vCPUs (AMD EPYC).", "BoltzTraP2, band interpolation and Boltzmann transport (10 atoms, 5 bands, 487 irreducible k-points): 17 s on 4 vCPUs (AMD EPYC)."]}}], "notes_on_the_results": {"notes": ["HSE06 puts the conduction bottom at zone-boundary point k = (0.5, 0.5, 0), so the electrons' masses may differ from these.", "The gap of these bands, 1.31 eV, is well under HSE06's, 2.89, but HSE06 can overstate the gaps of such compounds, so either may be the nearer.", "The remaining notes are on the crystal's structure and ground state.", "The crystal lies 65 meV per atom above another structure of this formula, one from the Materials Project in space group P2_1/c.", "The magnetic order is undecided, since the lowest states are too close to rank with confidence.", "The gap depends on the order: in r²SCAN+U and on the same k-points, another state, with opposed spins and no net moment, has a gap that is 0.12 eV wider."], "on_the_method": {"known_error": "We have no test on magnets or on bands as narrow as its electrons' and holes', whose masses depend strongly on the functional and the U, and whose real carriers often hop as small polarons."}}, "run_times": {"this_property": ["Our DFT code, r²SCAN+U single point with band energies, 6 runs (10 atoms, 392 k-points, spin-polarised): from 17 s (bands at 7 k-points) to 38 s (bands at 226 k-points) on 16 vCPUs (AMD EPYC), summing to 2.6 min.", "BoltzTraP2, band interpolation and Boltzmann transport (10 atoms, 5 bands, 486 irreducible k-points): 15 s on 4 vCPUs (Intel Xeon).", "Together these used 43 vCPU-minutes."]}}